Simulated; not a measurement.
{"formula": "Ga2V4O9", "space_group": "C2/c", "property": "vacancy", "of": {"defect": "O vacancy", "charge": 0}, "method": {"name": "r²SCAN+U (U = 1 eV on V) supercell, relaxed in a fixed cell", "program": "dft", "known_error": ""}, "notes": ["Only the neutral defect was calculated, though in a crystal with a gap a charged one may cost less.", "An element's sites are numbered in the order in which the structure lists them.", "The remaining notes are on the crystal's structure and ground state.", "In our tests on oxides, the gap in r²SCAN with a U missed measured ones by 0.5 eV on average, and was about as often too wide as too narrow.", "r²SCAN+U can choose the wrong magnetic order, or give one to a crystal that really has none.", "With a U, an order of the d orbitals can distort a crystal far more than it really does."], "values": {"formation_energy_with_its_atom_put_in_its_element_eV": null, "element_as": null, "change_of_net_moment_muB": null}, "structure": {"cell": {"a": 8.75, "b": 5.021, "c": 13.68, "beta": 90.66}, "sites": [["Ga", "8f", 0.0005, 0.0048, 0.1468], ["V", "8f", 0.1652, 0.4918, 0.8135], ["V", "8f", 0.1646, 0.4995, 0.517], ["O", "4e", 0, 0.3004, 0.25], ["O", "8f", 0.0105, 0.3384, 0.9156], ["O", "8f", 0.1514, 0.1473, 0.7529], ["O", "8f", 0.1656, 0.2014, 0.4157], ["O", "8f", 0.179, 0.1506, 0.0842]], "relaxed_in": "r²SCAN+U (U = 1 eV on V)", "starting_structure": "a calculated one from the Alexandria database"}, "ground_state": {"method": "r²SCAN+U", "program": "dft", "energy_above_hull_meV_per_atom": 34, "magnetic_order": "antiferromagnetic"}, "notes_on_the_results": {"notes": ["Its energy isn't settled. It changes how the orbitals are filled over 5.0 Å away, so the supercell has left the crystal's state. In a supercell of 120 atoms that repeats every 10.0 Å, the calculation gave 5.48 eV for the vacancy on O5, against O₂'s fitted energy. A lone vacancy's energy in this crystal may be very different, so nothing here counts as a value. A learned potential (PET-OMat) gave DFT its first guess.", "The remaining notes are on the crystal's structure and ground state.", "The crystal's relaxation began in space group P-3c1 with 30 atoms in the primitive cell, and didn't keep that symmetry.", "Against the structure on which the magnetic orders were first compared, the lowest one's relaxation shifts atoms by up to 0.05 Å."]}, "run_times": {"this_property": ["The learned potential PET-OMat, relaxations of a supercell with a vacancy (119 atoms, 5 defect positions): 2.1 min on 16 vCPUs (AMD EPYC).", "r²SCAN+U relaxation in a fixed cell, 17 runs (9 k-points, spin-polarised): from 6.1 min (119 atoms, 6 steps) to 31 min (119 atoms, 31 steps) on 16 vCPUs, summing to 4.9 h.", "r²SCAN+U single point, 5 runs (spin-polarised): from 19 s (60 atoms, 18 k-points) to 14 min (119 atoms, 36 k-points) on 16 vCPUs (Intel Xeon), summing to 40 min.", "Together these used 89 vCPU-hours.", "Its runs, timed or not, include those on the perfect crystal, but not any shared ones behind its element's energy."]}}